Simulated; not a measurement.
{"formula": "La2Y7", "space_group": "P-31m", "property": "orbital make-up of the electronic states", "method": {"name": "r²SCAN, with Löwdin's projections of the states", "program": "our DFT code", "known_error": "In our tests on 61 crystals, our DFT code and VASP agreed within 0.05 eV on a centre and 1 point on a share nine times in ten, but another choice of orbitals often changes a share by 10 to 60% of itself, and typically moves a centre by 0.1 eV, or by 0.3 for an early metal's d and 0.7 for a metal's p."}, "notes": ["Our DFT code projects the states on free atoms' orbitals, made orthogonal by Löwdin's method, and our own script averages over energy, so counts and shares are approximate.", "The remaining notes are on the crystal's structure and ground state.", "r²SCAN can give a metal moments that are too large, or that the real one lacks, and can choose the wrong order."], "caution": "Some of these results are doubtful; see the notes after them.", "structure": {"cell": {"a": 6.345, "c": 8.937}, "sites": [["La", "2c", "1/3", "2/3", 0], ["Y", "1a", 0, 0, 0], ["Y", "6k", 0.3338, 0, 0.3359]], "relaxed_in": "r²SCAN", "starting_structure": "a calculated one from the Alexandria database"}, "values": {"filled_shells": null, "shares_at_the_fermi_level_percent": null}, "ground_state": {"method": "r²SCAN", "program": "our DFT code", "energy_above_hull_meV_per_atom": 45, "magnetic_order": "ferromagnetic", "kind_of_order_is_decided_in_this_method": false}, "notes_on_the_results": {"notes": ["A run for this analysis departs from the ground state's: a moment differs by 0.49 μB. So one of the two isn't converged, or they are in different states. For that reason its figures, which follow, don't count as the crystal's values. Filled states per atom, of the shells that this analysis covers, with their centre, and in brackets their mean energies around the 10% and the 90% mark: La 5d, 2.5 electrons at −1.03 eV (−2.04 to −0.26); La 4f, 0.1 electrons at −0.68 eV (−1.57 to −0.12); Y 4d, 2.0 electrons at −0.94 eV (−1.97 to −0.21). Energies are from the Fermi level, and states are counted down to −12 eV, or −17 for La 5d and Y 4d. A shell may have gaps between its marks, and a little weight in a distant band can pull either one far out. The d shells of La and Y are wide enough to take in part of their neighbours' states, so their counts can be too high. The f shell of La is empty in the free atom, so what is counted in it is mixed in from other states, and depends much on the projection.", "A run for this analysis departs from the ground state's: a moment differs by 0.49 μB. So one of the two isn't converged, or they are in different states. For that reason its figures, which follow, don't count as the crystal's values. States at the Fermi level, per eV and per atom of each element: La 5d 0.927, La 4f 0.107 and Y 4d 0.966. So the states there are 19% La 5d, 2% La 4f, 71% Y 4d and 8% in other orbitals. The d shells of La and Y are wide enough to take in part of their neighbours' states, so their shares can be too high. All the states, of both spins, per eV and atom: 1.061 at the Fermi level. Below it they average 1.082 over 0.3 eV and 1.223 over 1.5 eV, and above it 1.043 and 1.512. Within 1.5 eV of the Fermi level, and averaged over about 0.1 eV, that density is highest (2.43) at +1.25 eV. It is lowest (0.95) at +0.30 eV.", "The remaining notes are on the crystal's structure and ground state.", "The magnetic order is undecided, since a rougher run with opposed spins, which are slight within the atomic spheres, ended near or below parallel spins and wasn't followed up.", "In its magnetic order, a distortion shifts atoms by up to 0.02 Å, which is averaged out in the structure that is given."]}, "run_times": {"this_property": ["Our DFT code, r²SCAN single point with density of states, 4 runs (9 atoms, 1,152-point k-mesh for the density of states, spin-polarised): from 2.8 min (196 k-points) to 11 min (600 k-points) on 16 vCPUs (AMD EPYC), summing to 24 min."]}}